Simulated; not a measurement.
{"formula": "NbRhP", "space_group": "Pnma", "property": "plasma frequency and Fermi velocity", "method": {"name": "r²SCAN", "program": "The DFT code and BoltzTraP2 26.3.1", "known_error": "In our tests on 28 metals, its plasma frequencies missed the measured ones by 13% in the median and were mostly too high, most of all in the magnets Fe and FeSn, at 1.7 and 2.6 times the measured."}, "notes": ["BoltzTraP2 interpolated the bands from 1365 irreducible k-points. The sums over the Fermi surface are at 300 K, without spin–orbit coupling. The plasma frequency is Drude's, unscreened. All electrons are taken to have one mean free path λ, which isn't calculated. Correlations that make electrons heavier are left out."], "values": {"plasma_frequency_eV": 3.02, "rms_fermi_velocity_1e5_m_per_s": 2.89, "resistivity_times_mean_free_path_1e-16_ohm_m2": 16.7, "lowest_plasma_frequency_eV": 2.83, "highest_plasma_frequency_eV": 3.27, "resistivity_times_mean_free_path_along_best_axis_1e-16_ohm_m2": 14.4, "resistivity_times_mean_free_path_along_worst_axis_1e-16_ohm_m2": 18.4}, "structure": {"cell": {"a": 6.351, "b": 3.744, "c": 7.155}, "sites": [["Nb", "4c", 0.0303, 0.25, 0.1666], ["Rh", "4c", 0.1482, 0.25, 0.5612], ["P", "4c", 0.2653, 0.25, 0.8741]], "relaxed_in": "r²SCAN", "starting_structure": "a calculated one from the Materials Project"}, "ground_state": {"method": "r²SCAN", "program": "dft", "energy_above_hull_meV_per_atom": 0, "magnetic_order": "none"}, "notes_on_the_results": {"notes": ["The plasma frequency is 3.27 eV along b, 2.94 along c and 2.83 along a, with a root mean square of 3.02.", "The resistivity times λ is 14.4 × 10⁻¹⁶ Ω m² along b, 18.0 along c and 18.4 along a, with a harmonic mean of 16.7."]}, "run_times": {"this_property": ["r²SCAN single point with band energies, 7 runs (12 atoms, 270 k-points): from 7 s (bands at 90 k-points) to 40 s (bands at 1,365 k-points) on 16 vCPUs (AMD EPYC), summing to 1.8 min.", "BoltzTraP2, band interpolation and Boltzmann transport, 4 runs (12 atoms, 6 bands): from 3 s (90 irreducible k-points) to 10 s (1,365 irreducible k-points) on 4 vCPUs (AMD EPYC), summing to 20 s.", "Together these used 30 vCPU-minutes."]}}